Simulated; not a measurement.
{"formula": "Pd3BiAs", "space_group": "Immm", "property": "plasma frequency and Fermi velocity", "method": {"name": "r²SCAN", "program": "The DFT code and BoltzTraP2 26.3.1", "known_error": "In our tests on 28 metals, its plasma frequencies missed the measured ones by 13% in the median and were mostly too high, most of all in the magnets Fe and FeSn, at 1.7 and 2.6 times the measured."}, "notes": ["BoltzTraP2 interpolated the bands from 1272 irreducible k-points. The sums over the Fermi surface are at 300 K, without spin–orbit coupling. The plasma frequency is Drude's, unscreened. All electrons are taken to have one mean free path λ, which isn't calculated. Correlations that make electrons heavier are left out."], "values": {"plasma_frequency_eV": 4.28, "rms_fermi_velocity_1e5_m_per_s": 5.31, "resistivity_times_mean_free_path_1e-16_ohm_m2": 15.2, "lowest_plasma_frequency_eV": 4.0, "highest_plasma_frequency_eV": 4.69, "resistivity_times_mean_free_path_along_best_axis_1e-16_ohm_m2": 13.0, "resistivity_times_mean_free_path_along_worst_axis_1e-16_ohm_m2": 17.3}, "structure": {"cell": {"a": 3.674, "b": 7.326, "c": 13.906}, "sites": [["Pd", "4i", 0, 0, 0.1329], ["Pd", "8l", 0, 0.1996, 0.3325], ["Bi", "4g", 0, 0.2803, 0], ["As", "4j", 0.5, 0, 0.2612]], "relaxed_in": "r²SCAN", "starting_structure": "a calculated one from the Alexandria database"}, "ground_state": {"method": "r²SCAN", "program": "dft", "energy_above_hull_meV_per_atom": 50, "magnetic_order": "none"}, "notes_on_the_results": {"notes": ["The plasma frequency is 4.69 eV along a, 4.14 along c and 4.00 along b, with a root mean square of 4.28. On their own k-mesh, these sums have 0.47 states per eV and atom at the Fermi level.", "The resistivity times λ is 13.0 × 10⁻¹⁶ Ω m² along a, 16.0 along b and 17.3 along c, with a harmonic mean of 15.2."]}, "run_times": {"this_property": ["r²SCAN single point with band energies, 8 runs (10 atoms, 288 k-points): from 11 s (bands at 76 k-points) to 30 s (bands at 320 k-points) on 16 vCPUs, summing to 2.8 min.", "BoltzTraP2, band interpolation and Boltzmann transport, 4 runs (10 atoms, 6 bands): from 7 s (76 irreducible k-points) to 18 s (1,272 irreducible k-points) on 4 vCPUs (AMD EPYC), summing to 44 s.", "Together these used 47 vCPU-minutes."]}}